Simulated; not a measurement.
{"formula": "U3As4", "space_group": "I-43d", "property": "magnetic ground state among collinear orders", "method": {"name": "r²SCAN", "program": "dft", "known_error": "On compounds of Ce, Yb and the actinides in our tests, it told rightly whether a magnet has a net moment or is an antiferromagnet in 29 of 41, and gave moments to 30 of 43 that have no magnetic order."}, "notes": ["The moments are spins alone, and a site's is that within a sphere whose radius is about 0.4 of its atom's shortest bond.", "The values with spin–orbit coupling rest on a further run, with no atom moved and the spins started along c. All the others leave it out.", "The polarisation is averaged over about 0.1 eV.", "A partly filled 5f shell has several states in r²SCAN, and a calculation can end in one that is up to 0.1 eV per atom above the lowest, with another gap and another ranking of the magnetic orders. In our tests, r²SCAN's volumes for metals with moments on uranium ran from 4% too small to 7% too large.", "The moments on uranium are the spins alone, without the orbital moment, which opposes the spin and is usually as large or larger. The real moments on uranium, and their order, may be quite different, and in many such metals they vanish.", "The fillings of the 5f orbitals in these states weren't compared, so some of the difference between them may not be a coupling of the spins.", "r²SCAN can give a metal moments that are too large, or that the real one lacks, and can choose the wrong order."], "caution": "Some of these results are doubtful; see the notes after them.", "values": {"magnetic_order": "ferromagnetic", "kind_of_order_is_decided_in_this_method": true, "net_moment_μB_per_formula_unit": 6.0, "magnetisation_T": 0.44, "site_moments_μB": {"U": 2.03, "As": -0.18}, "spin_polarisation_at_fermi_level_percent": 100, "whole_band_gap_of_the_insulating_spin_eV": 0.83, "with_spin_orbit": {"sizes_of_spin_moments_μB": {"U": 1.87, "As": 0.15}, "net_spin_moment_μB_per_formula_unit": 5.68}, "without_it_on_the_same_k_points": {"sizes_of_spin_moments_μB": {"U": 2.03, "As": 0.18}, "net_spin_moment_μB_per_formula_unit": 6.0}, "list_of_orders": [{"order": "parallel spins", "energy_meV_per_magnetic_atom": 0}, {"order": "spins opposed in 2/3 of the U–U pairs at 4.03 Å and none at 4.81 Å", "energy_meV_per_magnetic_atom": 31}, {"order": "spins opposed in 2/3 of the U–U pairs at 4.03 Å and 1/3 at 4.81 Å", "energy_meV_per_magnetic_atom": 45}, {"order": "spins opposed in half of the U–U pairs at 4.03 Å and half at 4.81 Å", "energy_meV_per_magnetic_atom": 56}]}, "measured": ["The measured magnetic order is ferromagnetic, at low temperature (quoted by Maurya et al., arXiv:1802.09160, 2018).", "The measured net moment is 5.55 μB per formula unit, at 4 K, from the magnetisation, on a single crystal (Wiśniewski and Henkie, Materials Science-Poland, 2007). In U the orbital moment opposes the spin and is often the larger, so the measured moment can't be compared with a calculated spin, and any nearness of the two is chance.", "The measured ordered moment of its U atoms is 1.82 μB, by neutron diffraction (quoted by Wiśniewski and Henkie, Materials Science-Poland, 2007). In U the orbital moment opposes the spin and is often the larger, so the measured moment can't be compared with a calculated spin, and any nearness of the two is chance.", "A real order can be non-collinear, or repeat over a longer distance than any of the few arrangements that are calculated.", "A measured moment includes the orbital part, which a calculation without spin–orbit coupling leaves out.", "An ordered moment that is measured by neutrons includes the orbital part, and in an antiferromagnet is lowered by zero-point fluctuations of the spins, while a calculated one is the spin within a sphere.", "Measured: net moment 0.793 μB/atom (at 4 K, from the magnetisation, on a single crystal).", "Measured: ordered moment 1.85 μB (single crystal, for U, 4 K, magnetisation along the [111] easy axis).", "Measured: saturation moment per atom 0.784 μB (Th3P4 type).", "Measured: saturation moment per atom 0.733 μB (Th3P4 type)."], "structure": {"cell": {"a": 8.608}, "sites": [["U", "12a", 0.375, 0, 0.25], ["As", "16c", 0.0792, 0.0792, 0.0792]], "relaxed_in": "r²SCAN", "starting_structure": "a calculated one from the Materials Project"}, "ground_state": {"method": "r²SCAN", "program": "dft", "energy_above_hull_meV_per_atom": 0}, "notes_on_the_results": {"notes": ["By their coarse meshes of k-points, the list's energies can be several meV off.", "This is the lowest state found from seven collinear starts. The list's distances and energies, per U, are from rougher runs with fewer k-points, on the structure relaxed from parallel spins. With the two compared states relaxed and with the full k-points, the best other state lies 27 meV per U higher. The list leaves out further states, from +63 up.", "It is a half-metal, with its gap in the minority spin. DFT can miss strong correlation in the 5f bands of uranium, so the real states at the Fermi level may be quite different.", "Spin–orbit coupling takes the ground state's density of states at the Fermi level from 0.45 to 0.60 per eV per atom."]}}